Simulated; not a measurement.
{"formula": "Bi3In5S12", "space_group": "C2/m", "property": "point defect", "of": {"defect": "N on S's site", "site": ["S", "4i", 0.1931, 0, 0.3483]}, "method": {"name": "HSE06 supercell at one k-point, with the atoms held where r²SCAN left them after a search in PBEsol, and corrected for its size", "program": "VASP 6.6.1, with our DFT code for the band gap and the permittivities, and pydefect 0.10.1 for the correction"}, "notes": ["Charges from +3 to −1 were calculated, in a supercell of 120 atoms whose images lie 11.7 Å apart. There, at one mean-value k-point, away from Γ, VASP relaxed 20 defect structures with PBEsol, and then, with r²SCAN, the best at each charge that the defect held. A relaxation stops, often at its first step in the second functional, once it is predicted to gain under 4 meV more in the first or 8 meV in the second, and that gain is counted. One that runs out of steps may have up to 50 meV left. The size correction (after Kumagai and Oba) uses a static permittivity of 28 to 63 by axis. Of three sites it is on the one that is lowest at a charge of −1, by 0.08 and 0.49 eV in PBEsol. Its other charges were started only there, and on another site its levels may differ. Of the 24 sites that S has, only three were calculated.", "The remaining notes are on the crystal's structure and ground state.", "With spin–orbit coupling a gap in r²SCAN is usually too narrow, so it needn't be nearer the real one than the gap without."], "caution": "Some of these results are doubtful; see the notes after them.", "structure": {"cell": {"a": 33.42, "b": 3.893, "c": 14.465, "beta": 90.37}, "sites": [["Bi", "4i", 0.1344, 0, 0.4855], ["Bi", "4i", 0.3228, 0, 0.7698], ["Bi", "4i", 0.447, 0, 0.2903], ["In", "2a", 0, 0, 0], ["In", "2c", 0, 0, 0.5], ["In", "4i", 0.0699, 0, 0.22], ["In", "4i", 0.2179, 0, 0.9161], ["In", "4i", 0.3264, 0, 0.2799], ["In", "4i", 0.4022, 0, 0.0058], ["S", "4i", 0.0057, 0, 0.3186], ["S", "4i", 0.0621, 0, 0.9013], ["S", "4i", 0.1144, 0, 0.6816], ["S", "4i", 0.1251, 0, 0.1028], ["S", "4i", 0.1931, 0, 0.3483], ["S", "4i", 0.2217, 0, 0.7372], ["S", "4i", 0.2277, 0, 0.0902], ["S", "4i", 0.3185, 0, 0.459], ["S", "4i", 0.3376, 0, 0.1016], ["S", "4i", 0.397, 0, 0.6897], ["S", "4i", 0.4473, 0, 0.473], ["S", "4i", 0.4661, 0, 0.8947]], "relaxed_in": "r²SCAN", "starting_structure": "a calculated one from the Materials Project"}, "values": {"host_band_gap_eV": 2.09, "stable_charges": [3, -1], "further_charges_may_be_stable": true, "transition_levels": [{"charges": "+3/-1", "above_valence_band_eV": 0.85, "below_conduction_band_eV": 1.24}]}, "ground_state": {"method": "r²SCAN", "program": "our DFT code", "energy_above_hull_meV_per_atom": 10, "magnetic_order": "none"}, "notes_on_the_results": {"notes": ["VASP then ran HSE06 on six of the defect's structures and on the perfect cell, with the atoms held. Those are the states that were stable in r²SCAN or might become so, and the hybrid hasn't tested any other charge. The valence-band top is the perfect cell's highest level, moved by r²SCAN's step from its k-point to the true top, and the gap of 2.1 eV is HSE06's by our DFT code. These values leave out spin–orbit coupling, which narrows the ground state's gap by 0.12 eV.", "As the Fermi level rises through the gap, the defect's charge goes from +3 to −1. (+3/−1) lies 0.85 eV above the valence-band top and 1.24 eV below the conduction-band bottom. It takes more than one electron at once (negative U), and there the charge +2 lies 0.13 eV higher, +1 lies 0.03 eV higher and 0 lies 0.38 eV higher.", "Counting from the valence-band top, the study from r²SCAN's energies, in the same gap, has (+3/+2) at 0.77 eV; (+2/−1) at 0.77 eV.", "At a charge of −1, it has 3 Bi at 2.21 Å, where S had 3 Bi at 2.64 to 2.80 Å, and lies 0.4 Å off the site. At a charge of +3, it has 2 S at 1.75 Å and 1 Bi at 2.43 Å, where S had 3 Bi at 2.64 to 2.80 Å (of which 2 Bi are now 3.07 to 4.11 Å away), and lies 2.0 Å off the site, and one S atom has moved 1.5 Å towards the defect's site.", "At a charge of +1, HSE06 leaves a force of 0.8 eV/Å, net of any in the perfect cell, on an atom of a localised state that misses being stable by 0.03 eV, so that state might gain up to some tenths of an eV by relaxing.", "At a charge of +3 it has moved so far that it is really an interstitial beside a vacancy. Only the nearest neighbours are listed, so longer bonds may be left out.", "The remaining notes are on the crystal's structure and ground state.", "The crystal's relaxation began in space group P1 with 40 atoms in the primitive cell, and ended within 0.03 Å of the higher symmetry of space group C2/m.", "The ground state's band edges weren't searched for again with spin–orbit coupling, so its gap with that may be too wide.", "Spin–orbit coupling narrows the gap in r²SCAN little, if at all. In our tests on such compounds of Pb, Bi or Po, that gap was typically 20 to 30% narrower than HSE06's, which may itself be too wide."], "on_the_method": {"known_error": "Only two deep acceptors' levels were checked, which were 0.06 and 0.13 eV deeper than measured."}}, "run_times": {"this_property": ["Our DFT code, r²SCAN single point, 2 runs (40 atoms): 12 s (10 k-points) and 76 s (48 k-points) on 16 vCPUs (Intel Xeon).", "Our DFT code, HSE06 single point with band energies (40 atoms, 6 k-points, bands at 4 k-points): 5.5 min on 32 vCPUs (Intel Xeon).", "Our DFT code, r²SCAN single point with band energies (40 atoms, 20 k-points, bands at 4 k-points): 17 s on 16 vCPUs (AMD EPYC).", "Our DFT code, r²SCAN DFPT Γ-point phonons, permittivity and Born charges with their ground state (40 atoms, 20 k-points, further k-points of its own for the field's response): 21 min on 16 vCPUs (Intel Xeon).", "Our DFT code, r²SCAN DFPT Γ-point phonons with their ground state (40 atoms, 64 k-points): 74 min on 16 vCPUs (Intel Xeon).", "pydefect, finite-size charge corrections, 34 runs: 2 to 10 s each on 4 vCPUs, summing to 2.0 min.", "Its runs, timed or not, include those on the perfect crystal, and the semilocal search for the defect's structures."]}}